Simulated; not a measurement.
{"formula": "SrAuF6", "space_group": "P-1", "property": "refractive index and optical absorption", "method": {"name": "r²SCAN by independent particles, moved to HSE06's gap, without excitons, local fields, phonons or spin–orbit coupling", "program": "dft", "known_error": "We have no test on magnets, and in our tests on 54 other crystals with direct gaps over 1.2 eV, it missed the refractive index measured below the gap by 3% on average."}, "notes": ["Spin–orbit coupling, which is left out, narrows the band gap by an estimated 0.06 eV, and may move the onsets by as much.", "The onsets share the error of HSE06's gap. We have no test on such magnets, and in our tests on 44 magnetic insulators of 3d metals HSE06 missed the measured gap by 0.7 eV on average.", "The remaining notes are on the crystal's structure and ground state.", "r²SCAN can choose the wrong magnetic order, or give one to a crystal that really has none."], "caution": "Some of these results are doubtful; see the notes after them.", "values": {"refractive_index_at_long_wavelengths": 1.86, "electronic_permittivity": 3.46, "refractive_index_at_589_nm": 2.02, "refractive_index_at_589_nm_by_polarisation": {"at 41° from b": 1.8, "at 10° from a": 1.83, "at 49° from b": 2.38}, "birefringence_at_long_wavelengths": 0.295, "birefringence_at_589_nm": 0.583, "abbe_number": null, "onset_of_direct_absorption_at_1_per_μm_eV": 2.61, "onset_above_band_gap_eV": 0.03, "onset_of_direct_absorption_at_10_per_μm_eV": 2.61, "direct_absorption_at_589_nm_per_μm": 0, "efficiency_of_an_ideal_solar_cell_0.5_μm_thick_by_direct_absorption_percent": 6.8}, "structure": {"cell": {"a": 4.472, "b": 4.907, "c": 6.113, "alpha": 99.79, "beta": 126.64, "gamma": 83.08}, "sites": [["Sr", "1a", 0, 0, 0], ["Au", "1g", 0, 0.5, 0.5], ["F", "2i", 0.1182, 0.5643, 0.2559], ["F", "2i", 0.2822, 0.1548, 0.5415], ["F", "2i", 0.4178, 0.7561, 0.8646]], "relaxed_in": "r²SCAN", "starting_structure": "a calculated one from the Open Quantum Materials Database"}, "ground_state": {"method": "r²SCAN", "program": "dft", "energy_above_hull_meV_per_atom": 26, "magnetic_order": "antiferromagnetic"}, "notes_on_the_results": {"notes": ["Every transition is moved up by 1.36 eV, which makes the least direct gap 2.61 eV, as in HSE06. The band gap in HSE06 is 2.58 eV, and without phonons nothing is absorbed between the two.", "The transition across r²SCAN's least direct gap is weak: its Kane energy 2|p|²/m is 0.18 eV, as a mean over polarisations. No transition at that point up to 3.0 eV higher has a mean Kane energy of 1 eV. But absorption is strong just above that gap, so the transition across the least direct gap doesn't describe the edge.", "The polarisations' onsets lie close together: their spread, from where one reaches 1 per μm to where all do, is 0.02 eV.", "Up to 10 eV, the mean ε₂, smoothed, has peaks of 3.9 at 4.7 eV and 4.2 at 7.5 eV.", "The mean index rises by 0.7226 from 656 to 486 nm, for an Abbe number of 1.4, which doesn't count, since the crystal absorbs at or near those wavelengths.", "Sunlight (AM1.5G) offers 5.3 mA/cm² above the band gap of 2.58 eV, of which a film 500 nm thick on a mirror, with no reflection at its front, absorbs 3.3. With only the radiative loss of a perfect absorber with that gap, a film's efficiency would be 6.8%. That is as uncertain as the absorption near the edge.", "The shift exceeds the gap that it corrects, so the strength of the absorption near the edge is uncertain. Where that absorption is strong, the index is uncertain too, even at long wavelengths. In a magnet one shift for all transitions is crude, and those within an ion's own shell, which colour many such crystals, are missing. If p, d or f levels of Au form a band edge, spin–orbit coupling mixes them, which can brighten a weak or forbidden transition, though not one that parity forbids.", "The remaining notes are on the crystal's structure and ground state.", "The crystal's relaxation moved far from the starting structure.", "Without a U, the gap in r²SCAN of a compound with moments on an open d shell can be several times too narrow."]}, "run_times": {"this_property": ["HSE06 single point with band energies (16 atoms, 36 k-points, bands at 13 k-points, spin-polarised): 55 s on 16 vCPUs (AMD EPYC).", "r²SCAN single point with independent-particle optics, 2 runs (16 atoms, 192 k-points, spin-polarised): 28 s (1 k-point for the optics, 31 empty bands) and 12 min (57 empty bands) on 16 vCPUs (AMD EPYC).", "Together these used 3.5 vCPU-hours."]}}